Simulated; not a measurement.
{"formula": "Sc5CS4", "space_group": "I4/mmm", "property": "optical response and colour of a metal", "method": {"name": "r²SCAN", "program": "dft", "known_error": "In our tests on 21 metals, its reflectance near 633 nm missed the measured one by 4 percentage points in the median, but by 19 to 28 in copper, TiN and AuAl₂, and in an earlier test by 38 in VN."}, "notes": ["The spectrum is that of independent particles, without local fields or spin–orbit coupling. The free electrons' damping isn't calculated, but taken as 0.1 eV. The transitions between bands are smeared by 0.1 eV, and their lifetimes, which would smooth peaks and dips, are left out.", "A reflectance is a flat surface's at normal incidence, and the colour is that of its mirror reflection in daylight. They and ε are means over polarisations. The film is free-standing and has that mean ε, and the sunlight is AM1.5G. The sphere is far smaller than the wavelength, and a value for a range is a mean over photon energy. The dip is the lowest clear local minimum from 390 to 750 nm, and its place is only rough.", "The lowest plasmon is taken as the first energy at which ε₁ rises through zero with an ε₂ under 2, or under 5 if that zero is sharp. The strongest peak of energy loss can lie far higher. Over 8 eV ε₁ often grazes zero, so the plasmon can be many eV wide, and another zero could have counted. Its energy hasn't been tested against measurement."], "structure": {"cell": {"a": 3.613, "c": 25.867}, "sites": [["Sc", "2a", 0, 0, 0], ["Sc", "4e", 0, 0, 0.2028], ["Sc", "4e", 0, 0, 0.4158], ["C", "2b", 0, 0, 0.5], ["S", "4e", 0, 0, 0.0995], ["S", "4e", 0, 0, 0.3037]], "relaxed_in": "r²SCAN", "starting_structure": "a calculated one from the Alexandria database"}, "values": {"unscreened_plasma_energy_of_free_electrons_eV": 4.52, "least_unscreened_plasma_energy_over_polarisations_eV": 3.07, "polarisation_of_plasmon_and_onset": "across c", "lowest_plasmon_eV": 11.85, "interband_onset_eV": null, "reflectance_percent": {"450 nm": 20, "550 nm": 25, "633 nm": 25, "650 nm": 26}, "permittivity_at_633_nm": {"ε1": 1.8, "ε2": 5.3}, "dip_in_reflectance": {"wavelength_nm": 450, "reflectance_percent": 20}, "interband_ε2": {"0.5 eV": 20, "0.75 eV": 4.0, "1 eV": 2.1, "1.25 eV": 1.4, "1.5 eV": 1.8, "2 eV": 5.1, "3 eV": 4.7, "5 eV": 6.6}, "colour_CIELAB": {"L*": 57, "a*": -1, "b*": 7, "C*": 7}, "sunlight_absorbed_by_an_opaque_piece_percent": 51, "daylight_through_a_10_nm_film_percent": 60, "width_of_hyperbolic_range_eV": 0.41, "absorption_of_a_small_sphere_in_water_um2_per_um3": {"400 to 700 nm": 20, "700 to 1350 nm": 20}, "mean_interband_ε2_from_800_to_2500_nm": 3.8}, "ground_state": {"method": "r²SCAN", "program": "dft", "energy_above_hull_meV_per_atom": 76, "magnetic_order": "none"}, "notes_on_the_results": {"notes": ["The free electrons' plasma energy is 4.52 eV (5.1 across c and 3.1 along c). The plasmon is given for light polarised across c, where the crystal conducts best. That polarisation's ε₁ first rises through zero at 1.87 eV, but with an ε₂ of 2.5 that is too damped to count as a plasmon. With such a loss a zero counts only if its width is under a fifth of its energy, and this one's width is 0.41 eV. The lowest zero that is sharp, or has little loss, is the plasmon at 11.85 eV. By axis, the lowest plasmons are: none under 8 eV (a zero at 1.87 eV is too damped) across c and 1.18 eV along c.", "Up to 8 eV, the mean ε₂ of the transitions between bands has local peaks of 5.0 at 2.0 eV and 7.6 at 6.4 eV. For light polarised across c, the ε₂ of the transitions between bands is already over 1 at 0.3 eV, the lowest energy that is looked at, so no onset is given. A clear window, in which it stays under 1 just above the plasmon, is looked for only where the plasmon lies under 5 eV.", "At 633 nm, by axis, ε is 0.81 + 3.2i across c and 3.7 + 9.6i along c. Depending on the polarisation, it reflects 20% across c and 36% along c, a contrast of 16 points.", "Between 0.5 and 5 eV, a small sphere of it in water absorbs with its most prominent peak at 1.65 eV, where its cross-section for each volume is 66 μm² per μm³ and ε is −3.5 + 1.8i for the polarisation that absorbs most. The sphere's plasmon needs ε₁ near −3.5 and a small ε₂.", "From 1.27 eV to 1.68 eV the crystal is hyperbolic: ε₁ is negative for one polarisation and positive for another, and in both larger in size than ε₂. The loss matters least at 1.44 eV, where ε is −7.8 + 2.1i across c and 6.9 + 2.5i along c. Its lower end is set by the positive ε₁, and just beyond it ε is 2.0 + 2.0i along c. Its upper end is set by the positive ε₁, and just beyond it ε is 9.8 + 10i along c.", "The remaining notes are on the crystal's structure and ground state.", "Another structure of this formula, one from OQMD in space group I4/m, lies 52 meV per atom below the crystal."]}, "run_times": {"this_property": ["r²SCAN single point with independent-particle optics (10 atoms, 400 k-points, 100-point k-mesh for the optics, 120 bands, k·p interpolation between the k-points): 48 s on 4 vCPUs (Intel Xeon)."]}}